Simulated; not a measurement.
{"formula": "UI3Br", "space_group": "Cmcm", "property": "refractive index and optical absorption", "method": {"name": "r²SCAN+rVV10 by independent particles, moved to HSE06's gap, without excitons, local fields, phonons or spin–orbit coupling", "program": "dft", "known_error": "We have no test on magnets, and in our tests on 54 other crystals with direct gaps over 1.2 eV, it missed the refractive index measured below the gap by 3% on average."}, "notes": ["Spin–orbit coupling, which is left out, splits a partly filled f shell, and may change the gap and this spectrum markedly.", "The onsets share the error of HSE06's gap. We have no test on such magnets, and in our tests on four magnetic dioxides of actinides HSE06 missed the measured gap by 0.3 eV on average.", "The remaining notes are on the crystal's structure and ground state.", "A partly filled 5f shell has several states in r²SCAN, and a calculation can end in one that is up to 0.1 eV per atom above the lowest, with another gap and another ranking of the magnetic orders.", "The ground state's moments on uranium are the spins alone, without the orbital moments that spin–orbit coupling brings. The real moments on uranium, and their order, may be quite different, or they may vanish.", "r²SCAN puts the filled 5f levels of uranium too high and the empty ones too low, so the real gap may be much wider than r²SCAN's, as it was by 1.5 to 2 eV in our tests of three dioxides.", "With spin–orbit coupling a gap in r²SCAN+rVV10 is usually too narrow, so it needn't be nearer the real one than the gap without.", "r²SCAN+rVV10 can choose the wrong magnetic order, or give one to a crystal that really has none."], "caution": "Some of these results are doubtful; see the notes after them.", "structure": {"cell": {"a": 4.413, "b": 17.72, "c": 11.099}, "sites": [["U", "4c", 0, 0.118, 0.25], ["I", "4c", 0, 0.954, 0.25], ["I", "8f", 0, 0.3819, 0.5553], ["Br", "4c", 0, 0.2678, 0.25]], "relaxed_in": "r²SCAN+rVV10", "starting_structure": "a calculated one from the Alexandria database"}, "values": {"refractive_index_at_long_wavelengths": 2.03, "electronic_permittivity": 4.14, "refractive_index_at_589_nm": 2.13, "refractive_index_at_589_nm_by_polarisation": {"along a": 2.16, "along b": 2.21, "along c": 2.02}, "birefringence_at_long_wavelengths": 0.15, "birefringence_at_589_nm": 0.187, "abbe_number": null, "onset_of_direct_absorption_at_1_per_μm_eV": 2.92, "onset_above_band_gap_eV": 0.44, "onset_of_direct_absorption_at_10_per_μm_eV": 3.37, "direct_absorption_at_589_nm_per_μm": 0, "efficiency_of_an_ideal_solar_cell_0.5_μm_thick_by_direct_absorption_percent": 4.3}, "ground_state": {"method": "r²SCAN+rVV10", "program": "dft", "energy_above_hull_meV_per_atom": 23, "magnetic_order": "antiferromagnetic"}, "notes_on_the_results": {"notes": ["Every transition is moved up by 1.68 eV, which makes the least direct gap 2.66 eV, as in HSE06. The band gap in HSE06 is 2.49 eV, and without phonons nothing is absorbed between the two.", "The transition across r²SCAN+rVV10's least direct gap is forbidden or nearly so: its Kane energy 2|p|²/m is under 0.01 eV. The first transition at that point whose mean Kane energy is 1 eV or more lies 0.83 eV higher.", "Some polarisation reaches 1 per μm at 2.82 eV, and each has done so by 3.03 eV. But they don't all reach it at once until 3.58 eV. By axis, it is first reached at 2.91 eV along a, 2.93 eV along b and 2.82 eV along c.", "Up to 10 eV, the mean ε₂, smoothed by 0.1 eV, has peaks of 2.3 at 3.8 eV, 2.8 at 4.9 eV and 4.8 at 6.7 eV.", "The mean index rises by 0.0888 from 656 to 486 nm, for an Abbe number of 12.7, which doesn't count, since the crystal absorbs at or near those wavelengths.", "Sunlight (AM1.5G) offers 6.4 mA/cm² above the band gap of 2.49 eV, of which a film 500 nm thick on a mirror, with no reflection at its front, absorbs 2.1 by direct transitions. With only the radiative loss of a perfect absorber with that gap, a film's efficiency would be 4.3%. That is as uncertain as the absorption near the edge.", "The shift exceeds the gap that it corrects, so the strength of the absorption near the edge is uncertain. Where that absorption is strong, the index is uncertain too, even at long wavelengths. In a magnet one shift for all transitions is crude, and those within an ion's own shell, which colour many such crystals, are missing. Its magnetic order, with its orbitals, has less symmetry than the given structure, and so adds to any difference between polarisations. Domains, or warmth, would average that part out. Local fields would lower the index and the absorption most for light polarised perpendicular to its chains. With uranium, spin–orbit coupling could lower the edge by anything from almost nothing to about 1.2 eV, and no value from this spectrum is corrected for that. If p, d or f levels of uranium and I form a band edge, spin–orbit coupling mixes them, which can brighten a weak or forbidden transition, though not one that parity forbids, and can shrink the spread between polarisations. r²SCAN+rVV10 misplaces the f levels of uranium, so the transitions from or to them are unreliable.", "The order of its spins splits polarisations that the given structure makes alike, so the spread of the onsets is unsure, and the birefringence may owe something to that order.", "The remaining notes are on the crystal's structure and ground state.", "In its magnetic order, a distortion shifts atoms by up to 0.01 Å, which is averaged out in the structure that is given.", "The ground state's band edges weren't searched for again with spin–orbit coupling, so its gap with that may be too wide."]}, "run_times": {"this_property": ["HSE06 single point with band energies, with its SCF unconverged (20 atoms, 12 k-points, bands at 4 k-points, spin-polarised): 3.4 min on 32 vCPUs (Intel Xeon).", "HSE06 single point with band energies, 2 runs (20 atoms, 12 k-points, bands at 4 k-points, spin-polarised): 16 to 36 min each on 32 vCPUs (Intel Xeon).", "PBEsol+U single point, 2 runs (20 atoms, 5 k-points, spin-polarised): 72 s to 2.2 min each on 4 vCPUs (Intel Xeon).", "PBEsol+U single point (20 atoms, 5 k-points, spin-polarised): 2.1 min on 16 vCPUs (Intel Xeon).", "PBEsol+U search for the lowest filling of the orbitals (20 atoms, 5 k-points, spin-polarised, light settings): 18 min on 4 vCPUs (Intel Xeon).", "r²SCAN+rVV10 single point with independent-particle optics (20 atoms, 81 k-points, 191 empty bands, k·p interpolation between the k-points, spin-polarised): 55 min on 32 vCPUs (Intel Xeon).", "r²SCAN+rVV10 single point with independent-particle optics (20 atoms, 81 k-points, 1 k-point for the optics, 85 empty bands, spin-polarised): 18 min on 16 vCPUs (Intel Xeon).", "Together these used 66 vCPU-hours."]}}